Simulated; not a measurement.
{"formula": "MgPtNbO6", "space_group": "P4_2nm", "property": "surface energy and work function", "of": {"face": "(0 0 1)", "terminations": ["MgO2, with NbO2 at 1.58 Å beneath it as cut", "PtO2, with NbO2 at 1.43 Å beneath it as cut"]}, "method": {"name": "r²SCAN on a slab", "program": "dft", "known_error": "In our r²SCAN tests on four faces of Fe and Ni, work functions were 0.25 to 1.0 eV too low, and Fe's mean surface energy matched measurement; other magnets' are untested."}, "notes": ["The slab was started in the crystal's magnetic order, and no other was tried at the face.", "The surface stress is rough: in our test on one face of a metal, it went from 0.8 to 1.9 N/m with the mesh and the thickness.", "The cut breaks 9.2 Mg–O (2.11 Å) and 9.2 Pt–O (1.98 Å) bonds per nm², for the two new faces together.", "The slab's two sides differ, so its energy and stress are their means, and any pair of numbers is in the order of the terminations.", "The slab is bare and stoichiometric. A learned potential (PET-OMat) chose its cut and starting positions, from which r²SCAN relaxed it, with its middle held. A reconstruction may have been missed, and no other thickness was tried.", "The values leave out spin–orbit coupling.", "The remaining notes are on the crystal's structure and ground state.", "Without a U, r²SCAN can turn an insulating oxide or halide with moments into a metal.", "r²SCAN can give a metal moments that are too large, or that the real one lacks, and can choose the wrong order."], "values": {"mean_surface_energy_J_per_m2": 1.73, "work_function_eV": [6.23, 5.32], "mean_tensile_surface_stress_averaged_over_directions_N_per_m": -0.2, "outer_atoms_move_out_from_slab_middle_A": [{"O": -0.02, "Mg": -0.18}, {"O": -0.02, "Pt": -0.16}]}, "structure": {"cell": {"a": 4.67, "c": 9.23}, "sites": [["Mg", "2a", 0, 0, 0], ["Pt", "2a", 0, 0, 0.3314], ["Nb", "2a", 0, 0, 0.6702], ["O", "4c", 0.1879, 0.1879, 0.4991], ["O", "4c", 0.1973, 0.1973, 0.1715], ["O", "4c", 0.2041, 0.2041, 0.8237]], "relaxed_in": "r²SCAN", "starting_structure": "a calculated one from the Alexandria database", "slab": {"atoms": 36, "thickness_A": 18.5, "surface_cell": {"a": 4.67, "b": 4.67, "gamma": 90.0}}}, "ground_state": {"method": "r²SCAN", "program": "dft", "energy_above_hull_meV_per_atom": 88, "magnetic_order": "ferromagnetic"}, "notes_on_the_results": {"notes": ["Another cut of this face gives 1.59 J/m², as the mean of its two sides.", "The remaining notes are on the crystal's structure and ground state.", "Spin–orbit coupling takes the ground state's density of states at the Fermi level from 0.27 to 0.48 per eV per atom.", "Spin–orbit coupling takes the ground state's largest spin moment from 0.28 to 0.19 μB."]}, "run_times": {"this_property": ["The learned potential PET-OMat, first guess at the structure, which DFT may not use (18 atoms): 15 s on 4 vCPUs (AMD EPYC).", "The learned potential PET-OMat, screening and relaxations of candidate slabs, 4 runs: from 2.1 min (at most 96 atoms, 1 face) to 8.0 min (at most 96 atoms, 12 faces) on 16 vCPUs (AMD EPYC), summing to 17 min.", "r²SCAN relaxation in a fixed cell, 5 runs (spin-polarised, cell with vacuum): from 1.7 min (36 atoms, 64 k-points, 6 steps) to 7.4 min (72 atoms, 32 k-points, 6 steps) on 16 vCPUs (Intel Xeon), summing to 23 min.", "r²SCAN single point, 9 runs (spin-polarised): from 74 s (18 atoms, 1,152 k-points) to 11 min (72 atoms, 72 k-points, cell with vacuum) on 16 vCPUs (Intel Xeon), summing to 43 min.", "Together these used 22 vCPU-hours.", "These runs were for 5 cuts of its faces together."]}}